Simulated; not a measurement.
{"material": "A free film of polar orthorhombic (Pca2₁) ZrO2 with (100) faces, 6 layers of cations thick, at its crystal's own lattice, with 1 × (H2O taken up) on each face of the cell", "series": ["A free film of polar orthorhombic (Pca2₁) ZrO2 with (100) faces, 6 layers of cations thick, at its crystal's own lattice, with both faces ended alike. What changes is the ending.", "A free film of a compound in the phase polar orthorhombic (Pca2₁) with (100) faces, 6 layers of cations thick, at its crystal's own lattice, with 1 × (H2O taken up) on each face of the cell. What changes is the compound.", "A free film of ZrO2 with faces that come from the fluorite cube's {100}, 6 layers of cations thick, at its crystal's own lattice, with 1 × (H2O taken up) on each face of the cell. What changes is the phase and its face.", "A free film of polar orthorhombic (Pca2₁) ZrO2 with (100) faces, 6 layers of cations thick, at its crystal's own lattice, with n × (H2O taken up) on each face of the cell. What changes is the number n."], "method": "Plane-wave PAW DFT in VASP 6.6.1, with static nuclei and a 600 eV cutoff, on a neutral periodic film of Zr12O26H4 with 14 Å of vacuum and a dipole correction. It was cut from the crystal's r²SCAN+rVV10 structure (indexed on a cell of 5.273, 5.062 and 5.085 Å at 90.0°, 90.0° and 90.0°), with a face of 5.062 × 5.085 Å at 90.0°. Energies are on a 2×2 k-mesh that is shifted off Γ. Levels are on a 2×2 one with Γ, which can miss a band's edge, and so are HSE06's energies, as differences from r²SCAN+rVV10's. One-shot HSE06 is HSE06's energy and levels on r²SCAN+rVV10's orbitals, without self-consistency. There is no vibrational energy, substrate or electrode. The learned potential PET-MAD, with an electrostatic term of ours, relaxed 453 arrangements of a face on 1 cut of the crystal, with the inside held, and then 32 whole films. With its steps, r²SCAN+rVV10 relaxed 3 structures, and this is the lowest that keeps the phase. The others ended +0.08 and +0.16 eV from it. No larger cell was searched, and no other phase unless the film fell into it. Every atom was free, with no symmetry. The other functionals' values are single points on that structure and on its crystal's. By our own marks, a film keeps its phase if at most a twentieth of its middle layers' bonds break, as few are new, and as vectors they lie within 0.35 Å of the crystal's on average. A bond that moves by over 1.2 Å counts as broken.", "known_errors": ["r²SCAN+rVV10's adsorption energies of water, with no vibrations, against 10 heats measured on oxides' powders: 39% off on average (our mark is 25%), and 10 are too large in size; the changes between them are 59% off (mark 50%), and 26 of 33 go the right way. This missed our marks.", "r²SCAN+rVV10's adsorption energies of water and ammonia, with no vibrations, against 6 from thermal desorption off single faces of TiO2 and MgO: 24% off on average (our mark is 25%), and 5 are too large in size; the changes between them are 40% off (mark 50%), and 6 of 6 go the right way. This met our marks.", "r²SCAN+rVV10's surface energies with water, against 7 measured on powders: 62% off on average (our mark is 25%), and 0 are too large in size; the changes between them are 92% off (mark 50%), and 13 of 17 go the right way. This missed our marks.", "The crystals' ionisation energies in HSE06, one-shot or self-consistent, against 9 from photoemission on oxides and GaN: 7% off on average (our mark is 10%), and 3 are too large in size; the changes between them are 71% off (mark 50%), and 24 of 27 go the right way. This missed our marks.", "A search with twice the effort, from another seed, found a lower form, by over 0.02 J/m², in 3 of 34 films with an ending or moved ions that keep their phase. The largest gain was 0.09 J/m², or 8% of their mean surface energy.", "The records give the forms so found, but a film with no such start may have missed as much.", "With hydrogen on the faces, the levels depend on which of several nearly tied arrangements is lowest. In 33 of our first 94 watered films with several forms, those within 0.1 eV of each other differed by over 0.5 eV in the vacuum's step, and by up to 1.9 eV, or 30% of an ionisation energy.", "In PBEsol, Quantum ESPRESSO's energies for each area differ from VASP's by 1.1% on average, in 82 of our bare films.", "On average over the 319 of our bare ZrO2 films that had both, one-shot HSE06 differs from self-consistent HSE06 by 0.2% in the energy for each area, +0.05 eV (+0.6%) in the ionisation energy and +0.12 eV (+2.4%) in the gap."], "doubts": ["Some of these results are doubtful; see the notes after them."], "thickness_at_the_crystal's_density_nm": 1.58, "r²SCAN+rVV10_phase": "Of the 42 bonds that its middle has as cut, it has broken 0, and it has made 0 new. As vectors they lie 0.04 Å from the crystal's. The coordination there is 6.7. So it keeps its phase.", "energies": {"about": "The film's energy over that of its crystal and the gases, for the area of its two faces, so it's their mean. The cell takes up 2 H2O, as free molecules at 0 K.", "surface_energy_J_per_m2": {"r²SCAN+rVV10": 0.521, "r²SCAN": 0.378, "PBEsol": 0.325, "LDA": 0.272, "one-shot HSE06": 0.367, "HSE06": 0.364, "spread_as_percent_of_the_main_value": 48}, "the_compound's_usual_phase": "monoclinic (P2₁/c)", "the_film's_energy_over_that_phase's_crystal_and_the_gases_meV_per_cation": {"r²SCAN+rVV10": 174.4, "r²SCAN": 151.2, "PBEsol": 139.2, "LDA": 113.0, "one-shot HSE06": 160.7, "HSE06": 160.2}, "its_own_crystal's_part_of_that_meV_per_cation": {"r²SCAN+rVV10": 34.8, "r²SCAN": 50.0, "PBEsol": 52.3, "LDA": 40.1, "one-shot HSE06": 62.4, "HSE06": 62.7}, "coverage": "3.89 × (H2O taken up) per nm²", "energy_of_the_change_from_the_bare_film_eV": {"for": "each (H2O taken up)", "r²SCAN+rVV10": -1.999, "r²SCAN": -1.81, "PBEsol": -1.818, "LDA": -2.353, "one-shot HSE06": -1.615, "HSE06": -1.621, "methods_agree_on_the_sign": "yes"}}, "r²SCAN+rVV10_stress": {"about": "The film's stress beyond its crystal's, as the mean of its two faces. It's positive where a face would shrink, and x is along the cell's first axis.", "surface_stress_N_per_m": {"xx": -0.85, "yy": -0.89, "xy": -1.63}}, "r²SCAN+rVV10_polarisation": {"cations'_mean_shift_against_the_anions_along_x_y_and_the_normal_A": {"in_the_crystal": [0.0, -0.289, 0.0], "in_the_film's_middle": [0.002, -0.278, 0.0]}, "about_that_shift": "The film's is the crystal's, plus the mean change in each middle cation's offset from the centre of the 8 anions that are its nearest in the unstrained crystal.", "that_shift_in_the_middle_along_the_crystal's_as_percent_of_it": 96}, "levels_eV": {"the_top's_vacuum_over_the_bottom's": {"r²SCAN+rVV10": 0.0, "r²SCAN": 0.0, "PBEsol": 0.0, "LDA": 0.0, "HSE06": 0.0}, "about_the_edges": "Against the vacuum beside each face. The film's own edges are its last filled and first empty levels, wherever in the film they lie. The crystal's edges are those of the bulk, placed by the mean potential at the middle layers' cations, so they leave out surface states and confinement.", "the_film's_own_edges": {"r²SCAN+rVV10": {"top": {"ionisation_energy": 7.14, "electron_affinity": 2.69}, "bottom": {"ionisation_energy": 7.14, "electron_affinity": 2.69}, "gap": 4.45}, "one-shot HSE06": {"top": {"ionisation_energy": 7.92, "electron_affinity": 2.22}, "bottom": {"ionisation_energy": 7.92, "electron_affinity": 2.22}, "gap": 5.69}, "HSE06": {"top": {"ionisation_energy": 7.9, "electron_affinity": 2.32}, "bottom": {"ionisation_energy": 7.9, "electron_affinity": 2.32}, "gap": 5.58}}, "the_crystal's_edges": {"r²SCAN+rVV10": {"top": {"ionisation_energy": 7.17, "electron_affinity": 2.79}, "bottom": {"ionisation_energy": 7.17, "electron_affinity": 2.79}, "gap": 4.38}, "one-shot HSE06": {"top": {"ionisation_energy": 7.92, "electron_affinity": 2.31}, "bottom": {"ionisation_energy": 7.92, "electron_affinity": 2.31}, "gap": 5.61}, "HSE06": {"top": {"ionisation_energy": 7.94, "electron_affinity": 2.43}, "bottom": {"ionisation_energy": 7.94, "electron_affinity": 2.43}, "gap": 5.51}}, "change_in_the_crystal's_ionisation_energy_from_the_bare_film_as_the_faces'_mean": {"r²SCAN+rVV10": -0.61, "one-shot HSE06": -0.61, "HSE06": -0.6, "methods_agree_on_the_sign": "yes"}}, "r²SCAN+rVV10_structure": {"about": "Coordinations are Hoppe's effective ones, with their weighted bond lengths. An anion's charge is Bader's, with its hydrogens'. A face's anions are those down to 1.2 Å under its outer layer of cations.", "space_group_within_0.05_A": "Pc", "its_cut_leaves_two_like_faces": true, "the_crystal": {"coordination": 6.8, "bond_A": 2.148, "bader_charge_e": 2.68, "anions": ["4 O on 3 cations at 2.12 Å, -1.33 e", "4 O on 4 cations at 2.19 Å, -1.35 e"]}, "layers_of_cations_from_the_top": {"coordination": [6.1, 6.6, 6.7, 6.7, 6.6, 6.1], "bond_A": [2.118, 2.14, 2.145, 2.145, 2.14, 2.118], "bader_charge_e": [2.66, 2.68, 2.68, 2.68, 2.68, 2.66]}, "spacings_between_them_A": [2.64, 2.646, 2.643, 2.646, 2.639], "their_changes_from_the_crystal's_percent": [0.1, 0.4, 0.3, 0.4, 0.1], "each_face's_anions_and_any_foreign_ones_inside": {"top": ["1 O on 2 cations at 2.00 Å, -1.24 e", "1 O on 3 cations at 2.15 Å, -1.36 e", "2 OH on 2 cations at 2.17 Å, -0.68 e"], "bottom": ["1 O on 2 cations at 2.00 Å, -1.24 e", "1 O on 3 cations at 2.15 Å, -1.36 e", "2 OH on 2 cations at 2.17 Å, -0.68 e"]}, "cell_A": [[5.062, 0.0, 0.0], [0.0, 5.085, 0.0], [0.0, 0.0, 30.8]], "fractional_positions": {"H": "0.6769 0.3603 0.7730; 0.1861 0.7129 0.7534; 0.1859 0.2132 0.2466; 0.6767 0.8606 0.2270", "O": "0.5567 0.4619 0.7558; 0.4364 0.9583 0.7482; 0.0502 0.5888 0.7432; 0.9181 0.1044 0.6982; 0.4529 0.5094 0.6738; 0.4658 0.0077 0.6652; 0.9316 0.6044 0.6539; 0.0629 0.1070 0.6069; 0.5349 0.4969 0.5894; 0.5299 0.9975 0.5811; 0.0626 0.6047 0.5664; 0.9288 0.1049 0.5200; 0.4589 0.4976 0.5040; 0.4589 0.9976 0.4960; 0.9288 0.6049 0.4799; 0.0624 0.1047 0.4336; 0.5298 0.4976 0.4189; 0.5348 0.9971 0.4106; 0.0628 0.6071 0.3931; 0.9315 0.1047 0.3461; 0.4657 0.5080 0.3348; 0.4527 0.0097 0.3262; 0.9179 0.6047 0.3018; 0.0500 0.0891 0.2568; 0.4362 0.4586 0.2518; 0.5565 0.9621 0.2442", "Zr": "0.2725 0.2515 0.7168; 0.7057 0.7554 0.7122; 0.7348 0.2568 0.6343; 0.2613 0.7473 0.6233; 0.2633 0.2464 0.5481; 0.7288 0.7470 0.5377; 0.7287 0.2471 0.4623; 0.2633 0.7465 0.4519; 0.2612 0.2474 0.3767; 0.7348 0.7570 0.3657; 0.7056 0.2557 0.2878; 0.2724 0.7518 0.2832"}}, "notes_on_the_results": {"doubts": ["The bare film that its change counts from is only metastable, 0.03 J/m² over one that has left the phase, in r²SCAN+rVV10."]}, "run_times": ["a crystal's r²SCAN+rVV10 relaxation in VASP, with steps from PET-MAD, 2 runs (12 atoms): 274 to 1,361 s each on 16 vCPUs (AMD EPYC).", "a search of the faces with the learned potential PET-MAD, 5 runs (36 to 42 atoms): 157 to 220 s each on 16 vCPUs (AMD EPYC, Intel Xeon).", "a film's r²SCAN+rVV10 relaxation in VASP, with steps from PET-MAD, 5 runs (36 to 42 atoms): 386 to 1,897 s each on 16 vCPUs (AMD EPYC).", "relaxations with the learned potential PET-MAD, 3 runs (36 to 42 atoms): 32 to 49 s each on 8 vCPUs (AMD EPYC, Intel Xeon).", "a film's single points in VASP, in r²SCAN+rVV10, r²SCAN, PBEsol and the LDA, with Bader's charges by critic2, 2 runs (36 to 42 atoms): 513 to 659 s each on 16 vCPUs (AMD EPYC, Intel Xeon).", "a film's one-shot HSE06 single point in VASP, after one in r²SCAN+rVV10, 2 runs (36 to 42 atoms): 331 to 438 s each on 16 vCPUs (AMD EPYC).", "a film's HSE06 single point in VASP, after one in r²SCAN+rVV10, 2 runs (36 to 42 atoms): 2,186 to 3,656 s each on 32 vCPUs (AMD EPYC, Intel Xeon).", "a crystal's single points in VASP, in r²SCAN+rVV10, r²SCAN, PBEsol and the LDA, with Bader's charges by critic2 (12 atoms): 202 s on 8 vCPUs (AMD EPYC).", "a crystal's one-shot HSE06 single point in VASP, after one in r²SCAN+rVV10, 3 runs (12 atoms): 118 to 197 s each on 8 vCPUs (AMD EPYC).", "a crystal's HSE06 single point in VASP, after one in r²SCAN+rVV10 (12 atoms): 620 s on 16 vCPUs (AMD EPYC).", "a crystal's single points in VASP, in r²SCAN+rVV10, r²SCAN, PBEsol and the LDA, with Bader's charges by critic2, 2 runs (12 atoms): 179 to 240 s each on 16 vCPUs (AMD EPYC).", "a crystal's HSE06 single point in VASP, after one in r²SCAN+rVV10, 2 runs (12 atoms): 1,148 to 1,197 s each on 32 vCPUs (AMD EPYC).", "a molecule's r²SCAN+rVV10 relaxation in VASP, and its single points in the other functionals (3 atoms): 457 s on 16 vCPUs (AMD EPYC)."]}